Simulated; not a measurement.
{"series": "MoCp(CO)2(NO)* → Mo(cyclo[CCHCHCHCH])(CO)2(NO)* + H* (Cp is cyclopentadienyl, C5H5) on Mo(110)", "what_changes": "the layer that covers the face", "about": "These values are gathered from the members' own records, and the series may have further members that aren't given here. A pair of members is compared in the methods that have both. The methods disagree on it if two put it in opposite orders, each by more than any stated margin, and it's otherwise too close to tell if one is within that margin. Signs are counted likewise. A percentage is null where the mean size is within the margin. Agreement between methods doesn't show that they're right.", "quantities": [{"quantity": "the top above the free molecule, in eV", "methods_and_checks": ["Plane-wave PAW DFT. rev-vdW-DF2 made the structures and vibrations, from starts that learned potentials proposed, and r²SCAN+rVV10, optB88-vdW and RPBE are single points on those structures. optB88-vdW is close kin to rev-vdW-DF2, so their agreement shows little. RPBE has no dispersion, so it binds large fragments too weakly, to the slab and to each other. A star marks what is adsorbed. Energies are electronic, with no zero-point energy unless they say so. PET-MAD ran with D3 dispersion. A covered cell keeps its whole layer, and no barrier to getting through that is counted. Against 15 barriers of small molecules on Ru, Rh, Ir and NiAl, derived from measurements (three are those of functionals that match molecular beams, one of them RPBE), the mean absolute error was 0.41 eV (46% of the mean size) in rev-vdW-DF2, 0.50 (55%) in r²SCAN+rVV10, 0.35 (39%) in optB88-vdW and 0.16 (18%) in RPBE. On average rev-vdW-DF2 put the 7 from the gas 0.56 eV (77%) too low, the 5 splittings on the surface 0.29 eV (31%) too low and the 3 recombinations 0.28 eV (22%) too high. In rev-vdW-DF2, 29 differences between them of over 0.2 eV (0.87 on average) were 58% off, and 86% had the right sign. So rev-vdW-DF2 missed our pass mark (0.2 eV and 25%, with differences under 50% off and 85% right in sign). RPBE met it. Trends between faces are barely tested. No measured case had a halogen, a precursor or a large ligand, or was on Mo or a silicide. That check is of clean faces. Among spectators only two values were checked, water's binding among O on Ru and CO's barrier to burning among O on Rh (with 0.44 of a layer, against the measured 0.5), and the mean absolute error was 0.18 eV (20% of the mean size) in rev-vdW-DF2, 0.33 (37%) in r²SCAN+rVV10, 0.18 (21%) in optB88-vdW and 0.27 (30%) in RPBE. These are too few for a pass."], "members": [{"member": "none", "rev-vdW-DF2": -4.14, "r²SCAN+rVV10": -4.71, "optB88-vdW": -3.92, "RPBE": -1.19}, {"member": "(Cp)*, 2 in the cell, or 1.1 a nm² (Cp is cyclopentadienyl, C5H5)", "note": "Its own record lists doubts.", "r²SCAN+rVV10": -4.63, "optB88-vdW": -3.82, "RPBE": -0.99}, {"member": "(Cp)*, 3 in the cell, or 1.7 a nm² (Cp is cyclopentadienyl, C5H5)", "note": "Its own record lists doubts.", "rev-vdW-DF2": -3.97, "r²SCAN+rVV10": -4.65, "optB88-vdW": -3.76, "RPBE": -0.6}, {"member": "H*, 8 in the cell, or 4.6 a nm²", "note": "Its own record lists doubts.", "rev-vdW-DF2": -4.54, "r²SCAN+rVV10": -5.15, "optB88-vdW": -4.36, "RPBE": -1.91}, {"member": "NH*, 8 in the cell, or 4.6 a nm²", "note": "Its own record lists doubts.", "rev-vdW-DF2": -4.19, "r²SCAN+rVV10": -4.66, "RPBE": -1.4}, {"member": "O*, 12 in the cell, or 6.8 a nm²", "note": "Its own record lists doubts.", "rev-vdW-DF2": -3.57, "r²SCAN+rVV10": -4.12, "optB88-vdW": -3.37, "RPBE": -0.77}, {"member": "CO*, 16 in the cell, or 9.1 a nm²", "note": "Its own record lists doubts. ", "rev-vdW-DF2": -2.3, "r²SCAN+rVV10": -2.9, "optB88-vdW": -2.02, "RPBE": 1.97}, {"member": "NH*, 16 in the cell, or 9.1 a nm²", "note": "Its own record lists doubts. ", "rev-vdW-DF2": -3.07, "r²SCAN+rVV10": -3.64, "optB88-vdW": -2.8, "RPBE": 0.22}, {"member": "H*, 20 in the cell, or 11.4 a nm²", "note": "Its own record lists doubts.", "rev-vdW-DF2": -3.48, "r²SCAN+rVV10": -3.99, "optB88-vdW": -3.28, "RPBE": -0.64}, {"member": "O*, 20 in the cell, or 11.4 a nm²", "note": "Its own record lists doubts. ", "rev-vdW-DF2": -1.65, "r²SCAN+rVV10": -2.11, "optB88-vdW": -1.6, "RPBE": 1.19}]}]}